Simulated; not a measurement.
{"formula": "C30H24CdN4O8", "space_group": "P-1", "property": "spin–orbit splittings at the band edges", "method": {"name": "r²SCAN with spin–orbit coupling", "program": "dft", "known_error": "In our tests on 11 semiconductors with no atom heavier than tellurium, r²SCAN's split-off energies were typically 5% under the measured ones (in Carrier and Wei, arXiv:cond-mat/0403409), while its gaps are usually too narrow, and its spin splittings have had only one test against measurement (Sakano et al., arXiv:1205.3005)."}, "notes": ["The bands, and so the gap, were made self-consistent with spin–orbit coupling, with no atom moved.", "The crystal has an inversion, which with time reversal keeps every level twofold, so no band's spins are split.", "Coordinates of k are in the reciprocal axes of the conventional cell.", "The remaining notes are on the crystal's structure and ground state.", "The gap in r²SCAN+rVV10 is typically 20 to 30% too narrow, by our tests."], "structure": {"cell": {"a": 8.487, "b": 9.474, "c": 9.407, "alpha": 103.8, "beta": 103.28, "gamma": 108.87}, "sites": [["N", "2i", 0.0119, 0.8121, 0.8019], ["N", "2i", 0.1823, 0.9209, 0.4689], ["H", "2i", 0.0652, 0.7286, 0.1784], ["H", "2i", 0.0662, 0.9181, 0.4028], ["H", "2i", 0.1742, 0.1632, 0.3626], ["H", "2i", 0.1931, 0.1882, 0.8497], ["H", "2i", 0.1934, 0.3782, 0.579], ["H", "2i", 0.179, 0.5277, 0.0798], ["H", "2i", 0.2053, 0.5576, 0.747], ["H", "2i", 0.2012, 0.7732, 0.9493], ["H", "2i", 0.2868, 0.2427, 0.0314], ["H", "2i", 0.4194, 0.4955, 0.2566], ["H", "2i", 0.4435, 0.0875, 0.8413], ["H", "2i", 0.4552, 0.3391, 0.4656], ["Cd", "1a", 0, 0, 0], ["C", "2i", 0.0025, 0.565, 0.5631], ["C", "2i", 0.0947, 0.2306, 0.3435], ["C", "2i", 0.1043, 0.3522, 0.4647], ["C", "2i", 0.1149, 0.612, 0.7154], ["C", "2i", 0.1153, 0.7343, 0.8302], ["C", "2i", 0.1712, 0.7143, 0.255], ["C", "2i", 0.2359, 0.6036, 0.2007], ["C", "2i", 0.2455, 0.0197, 0.6193], ["C", "2i", 0.2451, 0.8107, 0.4116], ["C", "2i", 0.3724, 0.585, 0.3005], ["C", "2i", 0.3829, 0.794, 0.5141], ["C", "2i", 0.3905, 0.008, 0.7219], ["C", "2i", 0.4058, 0.1222, 0.2116], ["C", "2i", 0.4434, 0.6781, 0.4553], ["C", "2i", 0.4532, 0.8965, 0.6728], ["O", "2i", 0.1756, 0.221, 0.9506], ["O", "2i", 0.1737, 0.1123, 0.6604], ["O", "2i", 0.2546, 0.0105, 0.1611], ["O", "2i", 0.4513, 0.2449, 0.1764]], "relaxed_in": "r²SCAN+rVV10", "starting_structure": "a measured one from the Crystallography Open Database"}, "values": {"r²SCAN_gap_without_the_coupling_eV": 2.62, "r²SCAN_gap_with_the_coupling_eV": 2.62, "valence_top_at": "zone-boundary point k = (−0.5, 0.5, 0.5)", "conduction_bottom_at": "zone-boundary point k = (0.5, 0, 0)", "valence_spin_splitting_meV": 0, "valence_spin_splitting_coefficient_α_eV_Å": 0, "conduction_spin_splitting_meV": 0, "conduction_spin_splitting_coefficient_α_eV_Å": 0}, "ground_state": {"method": "r²SCAN+rVV10", "program": "dft", "energy_above_hull_meV_per_atom": 167, "magnetic_order": "none"}, "notes_on_the_results": {"notes": ["Without the coupling, neither edge is a threefold level that lies clear of the other bands, so no split-off energy is given."]}, "run_times": {"this_property": ["r²SCAN single point, 2 runs (67 atoms): 13 s (18 k-points) and 32 s (80 k-points) on 16 vCPUs (AMD EPYC).", "r²SCAN single point with band energies, 2 runs (67 atoms, 18 k-points): 21 s (bands at 37 k-points) and 30 s (bands at 82 k-points) on 16 vCPUs (AMD EPYC).", "r²SCAN+SOC single point with band energies (67 atoms, 18 k-points, with a search for the band edges over many further k-points): 36 s on 16 vCPUs (AMD EPYC).", "Together these used 35 vCPU-minutes."]}}